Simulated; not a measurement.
{"formula": "TbBi2O4Cl", "space_group": "P4/mmm", "property": "infrared spectrum", "method": {"name": "r²SCAN, from the harmonic vibrations at Γ and the Born charges", "program": "our DFT code", "known_error": "In our tests of r²SCAN on 200 measured infrared and Raman lines of 41 crystals, half of the frequencies were within 1.6% and nine in ten within 7%, soft ones worst, but no intensity was compared with a measurement; none of those tests used our PAW files with 4f in the core."}, "notes": ["By symmetry, the optical modes are 2A1g + B1g + 3Eg, seen in Raman spectra alone; 3A2u + 4Eu, seen in infrared spectra alone; and B2u, seen in neither.", "Only a few kinds of bond are examined in naming a mode's motion, so it may also stretch others.", "The lines are at their harmonic, transverse frequencies. Stability away from Γ wasn't calculated. Intensities are areas, averaged over directions and for a mole of the formula as it's written. A relative one has the largest as 100, and is null where symmetry forbids the line. Brackets give the direction of the field that is absorbed. Only the main shares of the kinetic energy are given.", "The values leave out spin–orbit coupling.", "The remaining notes are on the crystal's structure and ground state.", "Tb is calculated as trivalent, with its 4f electrons held in the core, so their moment and levels are left out. Its PAW file is pslibrary's, regenerated with an added f projector that was set by agreement with VASP.", "Tb's filled 4f level can really lie above the anions' bands, and narrow the gap greatly.", "The gap in r²SCAN is typically 20 to 30% too narrow, by our tests.", "With spin–orbit coupling a gap in r²SCAN is usually too narrow, so it needn't be nearer the real one than the gap without.", "The ground state's values with spin–orbit coupling are our DFT code's without it, plus the changes that VASP finds in r²SCAN, since our DFT code can't add it with our PAW files that hold 4f electrons in the core."], "caution": "The crystal's structure or ground state is in some doubt; see the notes after the results.", "structure": {"cell": {"a": 3.868, "c": 8.989}, "sites": [["Tb", "1a", 0, 0, 0], ["Bi", "2h", 0.5, 0.5, 0.2776], ["O", "4i", 0, 0.5, 0.1547], ["Cl", "1b", 0, 0, 0.5]], "relaxed_in": "r²SCAN", "starting_structure": "a measured one from the Crystallography Open Database"}, "values": {"infrared_active_lines": 7, "strongest_line_cm-1": 277, "its_intensity_km_per_mol": 4233, "total_intensity_km_per_mol": 6834, "highest_polar_longitudinal_frequency_cm-1": 547, "lines": [{"frequency_cm-1": 58, "symmetry": "Eg", "relative_intensity": null, "raman_active": true, "kinetic_energy": "Bi 96%"}, {"frequency_cm-1": 92, "symmetry": "Eu (⊥ c)", "relative_intensity": 14, "raman_active": false, "kinetic_energy": "Cl 82%"}, {"frequency_cm-1": 107, "symmetry": "A2u (∥ c)", "relative_intensity": 7, "raman_active": false, "kinetic_energy": "Cl 86%"}, {"frequency_cm-1": 109, "symmetry": "Eu (⊥ c)", "relative_intensity": 0, "raman_active": false, "kinetic_energy": "Tb 67%, Bi 20%"}, {"frequency_cm-1": 125, "symmetry": "A1g", "relative_intensity": null, "raman_active": true, "kinetic_energy": "Bi 96%"}, {"frequency_cm-1": 200, "symmetry": "A2u (∥ c)", "relative_intensity": 0, "raman_active": false, "kinetic_energy": "Tb 61%, Bi 33%"}, {"frequency_cm-1": 277, "symmetry": "Eu (⊥ c)", "relative_intensity": 100, "raman_active": false, "kinetic_energy": "O 89%", "motion": "stretches Tb–O and Bi–O"}, {"frequency_cm-1": 284, "symmetry": "Eg", "relative_intensity": null, "raman_active": true, "kinetic_energy": "O 96%", "motion": "stretches Bi–O"}, {"frequency_cm-1": 316, "symmetry": "B2u", "relative_intensity": null, "raman_active": false, "kinetic_energy": "O 100%", "motion": "stretches Tb–O and Bi–O"}, {"frequency_cm-1": 430, "symmetry": "A2u (∥ c)", "relative_intensity": 27, "raman_active": false, "kinetic_energy": "O 89%", "motion": "stretches Tb–O and Bi–O"}, {"frequency_cm-1": 434, "symmetry": "B1g", "relative_intensity": null, "raman_active": true, "kinetic_energy": "O 100%", "motion": "stretches Tb–O and Bi–O"}, {"frequency_cm-1": 466, "symmetry": "Eu (⊥ c)", "relative_intensity": 14, "raman_active": false, "kinetic_energy": "O 100%", "motion": "stretches Bi–O"}, {"frequency_cm-1": 471, "symmetry": "Eg", "relative_intensity": null, "raman_active": true, "kinetic_energy": "O 100%", "motion": "stretches Tb–O and Bi–O"}, {"frequency_cm-1": 549, "symmetry": "A1g", "relative_intensity": null, "raman_active": true, "kinetic_energy": "O 96%", "motion": "stretches Tb–O and Bi–O"}]}, "ground_state": {"method": "r²SCAN", "program": "our DFT code", "energy_above_hull_meV_per_atom": 0, "magnetic_order_without_4f_moments": "none"}, "notes_on_the_results": {"notes": ["The Born charges, as means over directions and each element's atoms, are 4.15 for Tb, 4.22 for Bi, −2.68 for O and −1.86 for Cl. A line's dipole needn't follow from the mean Born charges, since their principal values run from 2.68 to 4.99 for Bi and from −3.76 to −2.13 for O.", "The remaining notes are on the crystal's structure and ground state.", "The ground state's band edges weren't searched for again with spin–orbit coupling, so its gap with that may be too wide."]}, "run_times": {"this_property": ["Our DFT code, r²SCAN DFPT Γ-point phonons, permittivity and Born charges with their ground state (8 atoms, 100 k-points, 400-point k-mesh for the field's response in a reduced basis, 1,176-point k-mesh for the sum of the electric susceptibility): 1.7 min on 16 vCPUs (Intel Xeon)."]}}